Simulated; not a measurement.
{"formula": "SrGaO(BO3)", "space_group": "Pccn", "property": "refractive index and optical absorption", "method": {"name": "r²SCAN by independent particles, moved to HSE06's gap, without excitons, local fields, phonons or spin–orbit coupling", "program": "dft", "known_error": "In our tests on 54 crystals with direct gaps over 1.2 eV, it missed the refractive index measured below the gap by 3% on average, while Abbe numbers were about a quarter too high, and absorption near the edge was often only half the measured."}, "notes": ["The remaining notes are on the crystal's structure and ground state.", "The gap in r²SCAN is typically 20 to 30% too narrow, by our tests."], "values": {"refractive_index_at_long_wavelengths": 1.63, "electronic_permittivity": 2.66, "refractive_index_at_589_nm": 1.65, "refractive_index_at_589_nm_by_polarisation": {"along a": 1.65, "along b": 1.62, "along c": 1.66}, "birefringence_at_long_wavelengths": 0.038, "birefringence_at_589_nm": 0.039, "abbe_number": 59, "onset_of_direct_absorption_at_1_per_μm_eV": 6.25, "onset_above_band_gap_eV": 0.52, "onset_of_direct_absorption_at_10_per_μm_eV": 6.91, "direct_absorption_at_589_nm_per_μm": 0, "efficiency_of_an_ideal_solar_cell_0.5_μm_thick_by_direct_absorption_percent": 0.0}, "structure": {"cell": {"a": 8.943, "b": 15.324, "c": 5.809}, "sites": [["Sr", "8e", 0.1171, 0.1489, 0.1121], ["Ga", "8e", 0.2387, 0.5512, 0.1292], ["B", "8e", 0.019, 0.6437, 0.8671], ["O", "8e", 0.0708, 0.6177, 0.0818], ["O", "8e", 0.0969, 0.6236, 0.6676], ["O", "8e", 0.1113, 0.1893, 0.6484], ["O", "8e", 0.2259, 0.0196, 0.8812]], "relaxed_in": "r²SCAN", "starting_structure": "a measured one from the Crystallography Open Database"}, "ground_state": {"method": "r²SCAN", "program": "dft", "energy_above_hull_meV_per_atom": 0, "magnetic_order": "none"}, "notes_on_the_results": {"notes": ["Every transition is moved up by 1.15 eV, which makes the least direct gap 5.73 eV, as in HSE06. That is also its band gap.", "The transition across r²SCAN's least direct gap, at Γ, is weak: its Kane energy 2|p|²/m is 0.28 eV, as a mean over polarisations (0.00 along a, 0.00 along b and 0.84 along c). That is summed over the 2 transitions within about 0.03 eV of the lowest. The first transition at that point whose mean Kane energy is 1 eV or more lies 0.52 eV higher.", "Direct absorption that is under 1 per μm, but can still matter in a thick piece, begins at the least direct gap of 5.73 eV.", "Some polarisation reaches 1 per μm at 5.98 eV, and at 6.35 eV all of them do, a spread of 0.38 eV. By axis, it is first reached at 6.22 eV along a, 6.35 eV along b and 5.98 eV along c.", "Up to 13 eV, the mean ε₂, smoothed, has a peak of 3.1 at 10.9 eV.", "The onsets share the error of HSE06's gap. In our tests on crystals other than halides to which it gave 4 to 6 eV, HSE06 missed 14 measured band gaps by 0.4 eV on average, nearly always too narrow, and 28 edges of absorption by as much, either way."]}, "run_times": {"this_property": ["HSE06 single point with band energies (56 atoms, 8 k-points, bands at 4 k-points): 2.6 min on 32 vCPUs (Intel Xeon).", "r²SCAN single point with independent-particle optics, 2 runs (56 atoms, 24 k-points): 44 s (1 k-point for the optics, 146 empty bands) and 13 min (209 empty bands) on 16 vCPUs (AMD EPYC).", "Together these used 5.1 vCPU-hours."]}}